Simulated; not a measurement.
{"formula": "LiSr4Si4N8F", "space_group": "P4nc", "property": "elastic stiffness", "method": {"name": "r²SCAN, from the stresses under strains of about 1% with the atoms relaxed, at 0 K", "program": "dft", "known_error": "In our tests of r²SCAN on semiconductors and insulators without moments, the bulk modulus was typically 6% from the measured one (167 crystals), and the shear modulus 4%, mostly too high (57)."}, "notes": ["The constants are the independent ones, in Voigt's notation, with x along a and y in the plane of a and b.", "The first three moduli are a polycrystal's, as Hill's means of Reuss's and Voigt's bounds, and they give the sound speeds and the Debye temperature. The hydrostatic bulk modulus is a single crystal's, in the limit of zero pressure. The minimum conductivity is Cahill's estimate of what vibrations alone would carry in the same solid fully disordered, at high temperature, and isn't the crystal's.", "An elastically stable crystal can still have unstable vibrations.", "The remaining notes are on the crystal's structure and ground state.", "The gap in r²SCAN is typically 20 to 30% too narrow, by our tests."], "structure": {"cell": {"a": 9.319, "c": 5.5}, "sites": [["Li", "2a", 0, 0, -0.0009], ["Sr", "8c", 0.0561, 0.2667, 0.4102], ["Si", "8c", 0.1196, 0.7702, 0.9077], ["N", "8c", 0.0644, 0.2085, 0.9142], ["N", "8c", 0.1729, 0.675, 0.6568], ["F", "2a", 0, 0, 0.371]], "relaxed_in": "r²SCAN", "starting_structure": "a calculated one from the Materials Cloud three-dimensional crystals database, as copied in the data set Massive Atomic Diversity"}, "values": {"bulk_modulus_GPa": 132, "shear_modulus_GPa": 88.7, "young_modulus_GPa": 217, "poisson_ratio": 0.23, "elastically_stable": true, "elastic_constants_GPa": {"C11": 243, "C12": 67.1, "C13": 60.3, "C33": 334, "C44": 76.1, "C66": 87.8}, "density_g_per_cm3": 4.18, "hydrostatic_bulk_modulus_GPa": 131, "bulk_modulus_bounds_GPa": [131, 133], "shear_modulus_bounds_GPa": [87.2, 90.1], "universal_anisotropy_index": 0.18, "bulk_over_shear_modulus": 1.49, "young_moduli_along_x_y_z_GPa": [219, 219, 310], "linear_compressibilities_along_x_y_z_per_TPa": [2.84, 2.84, 1.97], "longitudinal_sound_speed_km_per_s": 7.74, "transverse_sound_speed_km_per_s": 4.61, "mean_sound_speed_km_per_s": 5.1, "debye_temperature_K": 641, "minimum_lattice_thermal_conductivity_W_per_m_K": 1.7}, "ground_state": {"method": "r²SCAN", "program": "dft", "energy_above_hull_meV_per_atom": 0, "magnetic_order": "none"}, "run_times": {"this_property": ["r²SCAN relaxation in a fixed cell for the elastic constants, 5 runs (36 atoms, 54 k-points): from 19 s (1 step) to 97 s (5 steps) on 16 vCPUs, summing to 4.6 min."]}}